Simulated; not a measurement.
{"formula": "Na2AlRh2O6", "space_group": "C2/m", "property": "effective masses", "method": {"name": "r²SCAN without spin–orbit coupling or phonons, as the bare bands' conductivity masses, averaged over each edge's carriers at 300 K", "program": "The DFT code and BoltzTraP2 26.3.1"}, "notes": ["A carrier's mass is the harmonic mean over directions.", "The distance to the next band is the least at one k-point, among the states within 0.1 eV of the edge.", "The masses are averaged over magnetic domains.", "The moments are held in their order, which a real crystal may have lost at 300 K. Another order, even of nearly the same energy, can halve or double a heavy mass.", "Values are capped at 50 mₑ. A heavier mass is only rough, and the interpolation's noise can make it far too light.", "The remaining notes are on the crystal's structure and ground state.", "r²SCAN can choose the wrong magnetic order, or give one to a crystal that really has none."], "caution": "Some of these results are doubtful; see the notes after them.", "structure": {"cell": {"a": 5.252, "b": 8.632, "c": 5.66, "beta": 107.31}, "sites": [["Na", "4g", 0, 0.1774, 0], ["Al", "2c", 0, 0, 0.5], ["Rh", "4h", 0, 0.3413, 0.5], ["O", "4i", 0.2361, 0, 0.2997], ["O", "8j", 0.219, 0.1632, 0.6855]], "relaxed_in": "r²SCAN", "starting_structure": "a calculated one from the Alexandria database"}, "values": {"electron_mass_mₑ": "over 50", "electron_masses_by_direction_mₑ": {"along b": 35, "at 12° from a": "over 50", "at 12° from the normal to the ab plane": "over 50"}, "electron_density_of_states_mass_mₑ": 19, "effective_density_of_conduction_states_at_300_K_per_cm3": 2.2e+21, "distance_to_the_next_conduction_band_of_its_spin_eV": 1.45, "hole_mass_mₑ": 20, "hole_masses_by_direction_mₑ": {"at 8° from the normal to the bc plane": 14, "along b": 16, "at 8° from c": 44}, "hole_density_of_states_mass_mₑ": 23, "effective_density_of_valence_states_at_300_K_per_cm3": 2.7e+21, "distance_to_the_next_valence_band_of_its_spin_eV": 0.0}, "ground_state": {"method": "r²SCAN", "program": "dft", "energy_above_hull_meV_per_atom": 24, "magnetic_order": "antiferromagnetic", "kind_of_order_is_decided_in_this_method": false}, "notes_on_the_results": {"notes": ["Electrons: 34.9 mₑ along b, 54 at 12° from a and 91 at 12° from the normal to the ab plane, with a harmonic mean of 52. Their density-of-states mass, with all bands and valleys, is 19.5 mₑ. At the edge's own wavevector, the next band of its spin lies 1.57 eV higher. Among the states within 0.1 eV of the edge, that vertical distance falls to about 1.45 eV.", "The gap of these bands, 0.79 eV, is well under HSE06's, 1.98, so their edges may be other states than the real ones, or have other shapes.", "The magnetic cell is twice as large as the crystal's primitive cell. That folds the bands, so the next band can be the same one, brought from another wavevector.", "The remaining notes are on the crystal's structure and ground state.", "The magnetic order is undecided, since the lowest states are too close to rank with confidence.", "The gap depends on the order: in r²SCAN and on the same k-points, another state, with a net moment of 1.0 μB per formula unit, has a gap that is 0.24 eV narrower.", "Without a U, the gap in r²SCAN of a compound with moments on an open d shell can be several times too narrow.", "The ground state leaves out spin–orbit coupling, which is strong on Rh, and can change or remove the moments, and with them the order and any gap."], "on_the_method": {"known_error": "We have no test on magnets or on bands as narrow as its electrons' and holes', whose masses depend strongly on the functional, and whose real carriers often hop as small polarons."}}, "run_times": {"this_property": ["r²SCAN single point with band energies, 5 runs (22 atoms, 180 k-points, spin-polarised): from 44 s (bands at 1 k-point) to 2.6 min (bands at 320 k-points) on 16 vCPUs, summing to 6.5 min.", "BoltzTraP2, band interpolation and Boltzmann transport (22 atoms, 16 bands, 381 irreducible k-points): 7 s on 4 vCPUs (AMD EPYC).", "Together these used 1.7 vCPU-hours."]}}